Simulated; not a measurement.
{"formula": "La3Ru", "space_group": "Pnma", "property": "Bader charges", "method": {"name": "r²SCAN, with Bader's analysis of the density", "program": "our DFT code", "known_error": "In our tests on over 100 crystals, our DFT code's and VASP's mean charges of an element differed by 0.01 e in the median, and by about 0.3 e at most, in perchlorates, where our DFT code's match a calculation with all the electrons."}, "notes": ["Sites are numbered by element in the order of the structure's list, and are given only where an element's atoms differ by 0.05 e or more.", "A Bader charge is not an oxidation state: in a salt it's usually smaller, and in an alloy it also counts how the atoms share the space.", "Our own script averages the atoms' charges, and gives any maximum of the density on a bond between two like atoms of a non-metal or metalloid to those atoms.", "Electrons between the atoms, as in an electride, count as an atom's unless the density has a maximum there."], "structure": {"cell": {"a": 7.256, "b": 10.032, "c": 6.846}, "sites": [["La", "4c", 0.0735, 0.25, 0.1301], ["La", "8d", 0.1567, 0.0652, 0.672], ["Ru", "4c", 0.3733, 0.25, 0.9517]], "relaxed_in": "r²SCAN", "starting_structure": "a calculated one from the Materials Project"}, "values": {"mean_charges_e": {"La": 0.65, "Ru": -1.96}, "charges_of_unlike_sites_e": {"La1": 0.61, "La2": 0.68}, "mean_basin_volumes_Å3": {"La": 31.0, "Ru": 31.5}}, "ground_state": {"method": "r²SCAN", "program": "our DFT code", "energy_above_hull_meV_per_atom": 25, "magnetic_order": "none", "kind_of_order_is_decided_in_this_method": false}, "run_times": {"this_property": ["Our DFT code, r²SCAN single point with Bader charges (16 atoms, 200 k-points): 22 s on 16 vCPUs (AMD EPYC)."]}}